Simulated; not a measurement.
{"material": "HfO2 with In on 18.8% of the cation sites and compensating vacancies on 4.69% of the O sites, stress-free", "series": ["HfO2 with 6 X on cation sites and 3 anion vacancies, in a cell of 32 formula units, stress-free: the element X changes", "HfO2 with 2n In on cation sites and n anion vacancies, in a cell of 32 formula units, stress-free: the number n changes"], "method": "Plane-wave PAW DFT in our DFT code, with static nuclei, in a neutral periodic cell of 32 formula units, Hf26In6O61. Structures were searched with the learned potential PET-MAD, which also proposed the steps, and relaxed on r²SCAN+rVV10's forces at the k-point (¼, ¼, ¼). Values in r²SCAN, PBEsol and LDA are each relaxed again in that functional, on its own lattice, and HSE06's are single points on the r²SCAN+rVV10 structures. Energies, gaps and charges are taken on four k-points that include Γ, after a search for lower electronic states, which also tries spin in the main method, and in the others if the gap is narrow. A gap is between the last filled and the first empty level there, a defect's included. The smooth cutoff is centred at 570 eV, or 510 eV in HSE06. The cell's edges are free and its angles held. The polar phase's long axis is a, its polar and spacer layers alternate along b, and its polar axis is c. Space groups are those of the pure oxides. The starting state was tested for a plateau by relaxing its atoms further, towards 0.001 eV/Å, and then its cell if they moved, and any fall of over 0.5 meV per formula unit was kept. The reversed states and any minimum on a route weren't tested so. The cations are in one fixed quasi-random arrangement. Coordinations are Hoppe's effective ones, with their weighted bond lengths. The dopants' and vacancies' sites aren't searched again in the reversed state, so it can differ in energy. Uniform reversal is a climbing elastic band on which the rows of anions along c are held in step, as is the ions' net shift along a and b. The atoms are otherwise free. A barrier is its top over the starting state. That top wasn't tested for a second unstable direction, so a lower way may lie beside it. The polarisation is half the charge that a reversal moves along c, by Berry phases. Those phases, and the images' and the reversed state's energies, are at (¼, ¼, ¼). The steepest slope is the field along c at which the band's own path would run downhill throughout. Nothing is relaxed in a field, so it only estimates the intrinsic coercive field. Real films switch by nuclei and moving walls, at lower fields. The free path holds no atoms, and its barrier depends on the cell's size. It was searched with PET-MAD, on which its way between the saddles rests. The other methods have only the saddle that is highest in the main one.", "known_errors": ["The checks against measurements give mean differences, for r²SCAN+rVV10 unless another method is named. Our marks were set beforehand. A value's is in brackets, and changes between compositions or stresses have to be within 50% of their size, with 80% going the right way.", "The polarisation by the tetragonal route, against spontaneous ones inferred from Y-doped HfO2 films: 12% off on 3 values (mark 20%). This met our marks.", "That polarisation, against √3 times the remanent one of (111) HfO2 films with Ce, Y or Zr: 2.1 times as large on 5 values (mark 20%); the changes are 46% off; 2 of 2 go the right way. This missed our marks. A remanent value counts only the part of a film that is polar and switches.", "The steepest slope of a uniform reversal's energy against its polarisation, on the route where it's least, against the coercive fields along c of (111) HfO2 films with Ce, Y or Zr: 7.7 times as large on 5 values (mark 50%). This missed our marks. Films switch by nuclei and moving walls.", "Barriers have no measured values. Other dopants weren't checked, nor the effects of vacancies or strain.", "VASP's r²SCAN+rVV10 differs by 4% on 22 barriers (of 74 meV per formula unit on average).", "In undoped crystals, on 24 barriers (of 106 meV per formula unit on average), the differences from the RPA are 5% for r²SCAN+rVV10, 7% for r²SCAN, 5% for PBEsol, 9% for LDA and 12% for HSE06.", "The free path is searched twice, the second time harder, and the lower sound one is kept. ", "Our DFT code warns that the Berry phases' mesh is coarse, but 2×2×4 k-points changed 15 polarisations by 0.3% at most.", "Another quasi-random arrangement of the dopants changed 48 uniform barriers by 11% on average, and 37 meV per formula unit at most."], "doubts": ["Some of these results are doubtful; see the notes after them."], "starting_state": {"r²SCAN+rVV10": {"a_b_c_A": [5.199, 5.059, 5.09], "volume_per_cation_site_A3": 33.46, "by_element": {"In": {"coordination": 6.0, "bond_A": 2.183, "bader_charge_e": 2.0}, "Hf": {"coordination": 6.5, "bond_A": 2.124, "bader_charge_e": 2.73}, "O": {"coordination": 3.4, "bond_A": 2.133, "bader_charge_e": -1.36}}, "mean_anion_shifts_from_fluorite_A": {"tetragonal_along_a": 0.284, "polar_along_c": 0.215, "antipolar_along_c": 0.212}}, "gap_eV": {"r²SCAN+rVV10": 3.4, "HSE06": 4.48}}, "uniform_reversal": {"by the tetragonal structure": {"motion": "The threefold oxygens go back through their fluorite sites, and the same layers end polar.", "no_band_to_a_reversed_state": "In r²SCAN+rVV10 the reversed state relaxed to a structure nearer to the tetragonal phase. It ended 0.38 Å rms from the pure tetragonal phase, with 7 atoms over 0.7 Å from its sites, and 45% of the way to the polar phase.", "r²SCAN+rVV10": {"tetragonal_minimum": "a distorted one, in which only 43% of the Hf and Zr that could have eight bonds keep them", "anions'_mean_travel_against_the_cations_A": 0.184, "effective_charge_of_an_anion_over_that_travel_e": -1.98, "images": {"charge_switched_uC_per_cm2": [0.0, 5.0, 10.2, 24.9, 30.7, 33.4], "energy_meV_per_formula_unit": [0.0, 6.3, 16.7, 20.7, 13.5, 2.3, -5.7], "largest_force_left_eV_per_A": 0.04}}, "top": {"r²SCAN+rVV10": {"a_b_c_A": [5.172, 5.076, 5.088], "volume_per_cation_site_A3": 33.4, "by_element": {"In": {"coordination": 6.0, "bond_A": 2.186, "bader_charge_e": 2.0}, "Hf": {"coordination": 6.4, "bond_A": 2.123, "bader_charge_e": 2.73}, "O": {"coordination": 3.3, "bond_A": 2.135, "bader_charge_e": -1.36}}, "mean_anion_shifts_from_fluorite_A": {"tetragonal_along_a": 0.243, "polar_along_c": 0.121, "antipolar_along_c": 0.095}}, "gap_eV": {"r²SCAN+rVV10": 3.52, "HSE06": 4.58}}}, "with the layers changing roles": {"motion": "The spacer layers turn polar as the polar ones turn into spacers. Halfway is the Pbcn structure, or the tetragonal one where the antipolar shift vanishes.", "barrier_meV_per_formula_unit": {"r²SCAN+rVV10": 50.4, "r²SCAN": 49.0, "PBEsol": 49.2, "LDA": 51.6, "HSE06": 48.1}, "polarisation_uC_per_cm2": {"r²SCAN+rVV10": 42.6, "r²SCAN": 41.1, "PBEsol": 42.6, "LDA": 44.0}, "steepest_slope_as_a_field_there_and_back_MV_per_cm": {"r²SCAN+rVV10": [7.2, 4.1], "r²SCAN": [7.0, 4.1], "PBEsol": [6.6, 3.8], "LDA": [8.3, 3.4]}, "reversed_state's_energy_meV_per_formula_unit": {"r²SCAN+rVV10": 39.2, "r²SCAN": 38.0, "PBEsol": 40.2, "LDA": 44.6}, "antipolar_shift_near_halfway_A": {"r²SCAN+rVV10": 0.03, "r²SCAN": 0.06, "PBEsol": 0.03, "LDA": 0.02}, "r²SCAN+rVV10": {"anions'_mean_travel_against_the_cations_A": 0.478, "effective_charge_of_an_anion_over_that_travel_e": -1.95, "images": {"charge_switched_uC_per_cm2": [0.0, 4.2, 8.8, 13.8, 19.6, 25.6, 34.5, 44.2, 54.2, 65.6, 66.0, 71.8, 76.8, 81.2, 85.2], "energy_meV_per_formula_unit": [0.0, 2.9, 7.8, 14.1, 18.7, 19.7, 19.4, 27.3, 41.7, 50.3, 50.3, 48.7, 45.1, 41.4, 39.2], "largest_force_left_eV_per_A": 0.07}}, "top": {"r²SCAN+rVV10": {"a_b_c_A": [5.206, 5.077, 5.076], "volume_per_cation_site_A3": 33.54, "by_element": {"In": {"coordination": 5.9, "bond_A": 2.171, "bader_charge_e": 2.0}, "Hf": {"coordination": 6.3, "bond_A": 2.121, "bader_charge_e": 2.73}, "O": {"coordination": 3.3, "bond_A": 2.131, "bader_charge_e": -1.36}}, "mean_anion_shifts_from_fluorite_A": {"tetragonal_along_a": 0.275, "polar_along_c": -0.147, "antipolar_along_c": 0.161}}, "gap_eV": {"r²SCAN+rVV10": 3.36, "HSE06": 4.43}}}, "across the cation planes": {"motion": "The threefold oxygens go on through a plane of cations, by the Pbcm structure. That moves charge the opposite way to the other two routes.", "barrier_meV_per_formula_unit": {"r²SCAN+rVV10": 186.5, "r²SCAN": 190.4, "PBEsol": 179.4, "HSE06": 203.3}, "polarisation_uC_per_cm2": {"r²SCAN+rVV10": 71.4, "r²SCAN": 71.3, "PBEsol": 71.1}, "steepest_slope_as_a_field_there_and_back_MV_per_cm": {"r²SCAN+rVV10": [26.3, 19.1], "r²SCAN": [26.2, 19.8], "PBEsol": [25.2, 18.7]}, "reversed_state's_energy_meV_per_formula_unit": {"r²SCAN+rVV10": -0.8, "r²SCAN": -1.2, "PBEsol": -1.3}, "r²SCAN+rVV10": {"anions'_mean_travel_against_the_cations_A": 0.788, "effective_charge_of_an_anion_over_that_travel_e": -1.99, "images": {"charge_switched_uC_per_cm2": [0.0, 8.2, 19.2, 32.8, 49.6, 68.7, 88.4, 108.0, 124.2, 135.0, 142.9], "energy_meV_per_formula_unit": [0.0, 13.6, 67.7, 129.8, 169.6, 186.5, 164.8, 105.9, 42.0, 6.9, -0.8], "largest_force_left_eV_per_A": 0.06}}, "top": {"r²SCAN+rVV10": {"a_b_c_A": [5.242, 5.022, 5.057], "volume_per_cation_site_A3": 33.28, "by_element": {"In": {"coordination": 5.5, "bond_A": 2.16, "bader_charge_e": 1.98}, "Hf": {"coordination": 6.1, "bond_A": 2.107, "bader_charge_e": 2.71}, "O": {"coordination": 3.1, "bond_A": 2.105, "bader_charge_e": -1.35}}, "mean_anion_shifts_from_fluorite_A": {"tetragonal_along_a": 0.308, "polar_along_c": 0.593, "antipolar_along_c": 0.591}}, "gap_eV": {"r²SCAN+rVV10": 2.99, "HSE06": 3.99}}}}, "easiest_uniform_route": {"r²SCAN+rVV10": "with the layers changing roles", "r²SCAN": "with the layers changing roles", "PBEsol": "with the layers changing roles", "HSE06": "with the layers changing roles"}, "lowest_free_path_found": {"search": "PET-MAD relaxed 8 paths, towards 2 reversed states. The one that was kept, by its r²SCAN+rVV10 top, began as the route with the layers changing roles, taken as a moving front. It has 3 high summits in PET-MAD, of which r²SCAN+rVV10 refined 1.", "barrier_meV_per_formula_unit": {"r²SCAN+rVV10": 45.6, "r²SCAN": 44.8, "PBEsol": 44.3, "HSE06": 43.2}, "r²SCAN+rVV10": {"barrier_eV_per_cell": 1.46, "barrier_over_the_lowest_uniform_one": 0.9, "rows_of_oxygen_at_the_top": {"under a fifth of the way": 1, "on their way": 7, "over four fifths of the way": 8}}, "top": {"r²SCAN+rVV10": {"a_b_c_A": [5.189, 5.084, 5.082], "volume_per_cation_site_A3": 33.52, "by_element": {"In": {"coordination": 5.8, "bond_A": 2.169, "bader_charge_e": 1.99}, "Hf": {"coordination": 6.4, "bond_A": 2.123, "bader_charge_e": 2.73}, "O": {"coordination": 3.4, "bond_A": 2.133, "bader_charge_e": -1.36}}, "mean_anion_shifts_from_fluorite_A": {"tetragonal_along_a": 0.278, "polar_along_c": -0.156, "antipolar_along_c": 0.174}}, "gap_eV": {"r²SCAN+rVV10": 3.33, "HSE06": 4.41}}}, "changes": {"from": "HfO2, stress-free", "the barrier to uniform reversal with the layers changing roles, in meV per formula unit": "Not compared, as the two cases' bands pass by different structures halfway.", "the barrier to uniform reversal across the cation planes, in meV per formula unit": {"r²SCAN+rVV10": 18.8, "r²SCAN": 8.4, "PBEsol": 8.9, "HSE06": 3.2, "methods_agree_on_the_sign": "yes among these, but there is no value in LDA"}, "the barrier on the lowest free path found, in meV per formula unit": {"methods_agree_on_the_sign": "yes among these, but there is no value in LDA", "note": "The two paths lead to different reversed states, by different routes, which the methods can rank differently."}, "the polarisation that reverses across the cation planes, in μC/cm²": {"r²SCAN+rVV10": 3.2, "r²SCAN": 2.0, "PBEsol": 3.4, "methods_agree_on_the_sign": "yes among these, but there is no value in LDA"}}, "r²SCAN+rVV10_structure_at_the_top_with_the_layers_changing_roles": {"cell_A": [[10.412, 0.0, 0.0], [0.0, 10.153, 0.0], [0.0, 0.0, 10.152]], "fractional_positions": {"In": "0.0082 0.9933 0.0264; 0.2398 0.4987 0.2677; 0.4972 0.2369 0.2630; 0.5241 0.5046 0.5293; 0.4864 0.7636 0.7690; 0.7473 0.5038 0.2807", "Hf": "0.0143 0.9908 0.5325; 0.9838 0.2520 0.2702; 0.9900 0.2522 0.7730; 0.0063 0.4960 0.0232; 0.0177 0.5012 0.5208; 0.9946 0.7669 0.2797; 0.9866 0.7559 0.7773; 0.2350 0.0187 0.2807; 0.2355 0.9877 0.7795; 0.2565 0.2521 0.0268; 0.2509 0.2503 0.5328; 0.2381 0.4872 0.7720; 0.2463 0.7436 0.0128; 0.2635 0.7441 0.5149; 0.5129 0.0015 0.0133; 0.5160 0.9926 0.5264; 0.4852 0.2545 0.7690; 0.4898 0.5278 0.0006; 0.5062 0.7525 0.2825; 0.7408 0.0052 0.2752; 0.7409 0.9889 0.7722; 0.7659 0.2507 0.0152; 0.7622 0.2597 0.5290; 0.7396 0.4905 0.7820; 0.7608 0.7535 0.0267; 0.7643 0.7497 0.5226", "O": "0.1452 0.1215 0.1301; 0.0835 0.1171 0.3786; 0.1679 0.1009 0.6236; 0.0805 0.1004 0.8627; 0.0985 0.3626 0.1451; 0.1558 0.3757 0.4052; 0.1074 0.3625 0.6491; 0.1406 0.3563 0.8978; 0.1737 0.5874 0.0992; 0.0994 0.6284 0.3773; 0.1767 0.5992 0.6171; 0.0848 0.6014 0.8632; 0.1423 0.8615 0.1552; 0.1455 0.8806 0.4055; 0.1098 0.8588 0.6524; 0.1328 0.8552 0.8945; 0.3818 0.0889 0.1319; 0.3280 0.1759 0.3665; 0.4198 0.1474 0.6133; 0.3307 0.1442 0.8709; 0.3831 0.3771 0.1511; 0.3589 0.3862 0.6361; 0.3863 0.3834 0.8939; 0.4129 0.6887 0.1133; 0.3555 0.6329 0.3670; 0.4185 0.6554 0.6105; 0.3406 0.6260 0.8784; 0.3929 0.8922 0.3774; 0.3559 0.8935 0.6445; 0.3764 0.8885 0.9203; 0.6381 0.1453 0.1276; 0.5824 0.0936 0.3726; 0.6712 0.1040 0.6180; 0.5852 0.1120 0.8668; 0.6188 0.3635 0.3857; 0.6161 0.3581 0.6597; 0.6325 0.3763 0.9298; 0.6496 0.6036 0.1163; 0.6088 0.6248 0.3830; 0.6880 0.6007 0.6224; 0.5848 0.6075 0.8552; 0.5993 0.8827 0.1498; 0.6508 0.8668 0.3971; 0.6165 0.8648 0.6466; 0.6401 0.8685 0.9032; 0.8926 0.1323 0.1307; 0.8238 0.1570 0.3688; 0.9191 0.1500 0.6134; 0.8305 0.1457 0.8621; 0.8452 0.3842 0.1448; 0.8992 0.3869 0.4004; 0.8611 0.3909 0.6500; 0.8907 0.3819 0.8973; 0.9268 0.6504 0.1185; 0.8534 0.6531 0.3706; 0.9296 0.6515 0.6163; 0.8347 0.6394 0.8762; 0.8525 0.8785 0.1546; 0.8959 0.9021 0.3959; 0.8628 0.8880 0.6483; 0.8831 0.8834 0.9004"}}, "notes_on_the_results": {"doubts": ["In LDA, the reversed state of the route across the cation planes relaxed to a structure nearer to the tetragonal phase. It ended 0.30 Å rms from the pure tetragonal phase, with 1 atom over 0.7 Å from its sites, and 28% of the way to the polar phase.", "In LDA no saddle was found near the free path's top, so it has no value there."]}, "run_times": ["tighter r²SCAN+rVV10 relaxations of the phases in our DFT code, 14 runs (93 atoms): 80 to 127 s each on 8 vCPUs (Intel Xeon).", "one route's r²SCAN+rVV10 relaxations and elastic bands in our DFT code, with starts and steps from PET-MAD, 3 runs (93 atoms): 3,384 to 5,980 s each on 8 vCPUs (Intel Xeon).", "a search for paths with PET-MAD, and its r²SCAN+rVV10 saddles in our DFT code, 2 runs (93 atoms): 1,098 to 1,316 s each on 16 vCPUs (Intel Xeon 6975P-C).", "r²SCAN+rVV10 single points in our DFT code, with a search for lower electronic states and Bader charges (93 atoms): 1,196 s on 16 vCPUs (Intel Xeon 6975P-C).", "the phases, bands and saddle relaxed again in r²SCAN, in our DFT code, with steps from PET-MAD (93 atoms): 1,383 s on 8 vCPUs (AMD EPYC).", "tighter r²SCAN relaxations of the phases in our DFT code (93 atoms): 236 s on 8 vCPUs (AMD EPYC).", "r²SCAN single points in our DFT code, with a search for lower electronic states (93 atoms): 334 s on 16 vCPUs (AMD EPYC).", "the phases, bands and saddle relaxed again in PBEsol, in our DFT code, with steps from PET-MAD (93 atoms): 1,555 s on 8 vCPUs (Intel Xeon).", "tighter PBEsol relaxations of the phases in our DFT code (93 atoms): 236 s on 8 vCPUs (AMD EPYC).", "PBEsol single points in our DFT code, with a search for lower electronic states (93 atoms): 196 s on 16 vCPUs (AMD EPYC 9755).", "the phases, bands and saddle relaxed again in LDA, in our DFT code, with steps from PET-MAD (93 atoms): 1,223 s on 8 vCPUs (AMD EPYC).", "tighter LDA relaxations of the phases in our DFT code (93 atoms): 141 s on 8 vCPUs (AMD EPYC).", "LDA single points in our DFT code, with a search for lower electronic states (93 atoms): 75 s on 16 vCPUs (Intel Xeon).", "HSE06 single points in our DFT code, with a search for lower electronic states (93 atoms): 76 s on one H100.", "r²SCAN+rVV10 single points in our DFT code, with a search for lower electronic states and Berry phases (93 atoms): 1,352 s on 16 vCPUs (Intel Xeon 6975P-C).", "r²SCAN single points in our DFT code, with a search for lower electronic states and Berry phases (93 atoms): 885 s on 16 vCPUs (AMD EPYC).", "PBEsol single points in our DFT code, with a search for lower electronic states and Berry phases (93 atoms): 261 s on 16 vCPUs (Intel Xeon).", "LDA single points in our DFT code, with a search for lower electronic states and Berry phases (93 atoms): 188 s on 16 vCPUs (Intel Xeon).", "r²SCAN+rVV10 single points in our DFT code, with a search for lower electronic states, 2 runs (93 atoms): 190 to 402 s each on 16 vCPUs (Intel Xeon, Intel Xeon 6975P-C)."]}